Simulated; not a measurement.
{"formula": "Zn2SnSe4", "space_group": "I-4", "property": "point defect", "of": {"defect": "Zn vacancy", "site": ["Zn", "2a", 0, 0, 0]}, "method": {"name": "HSE06 supercell at one k-point, with the atoms held where r²SCAN+rVV10 left them after a search in PBEsol, and corrected for its size", "program": "VASP 6.6.1, with our DFT code for the band gap and the permittivities, and pydefect 0.10.1 for the correction", "known_error": "This sort of defect wasn't checked systematically, but donors' levels deeper than 0.1 eV were 0.3 eV from measured ones on average, and anion vacancies' 0.5 eV; it binds localised holes less deeply than our study in r²SCAN, by up to 2 eV in the widest gaps."}, "notes": ["Charges from +2 to −2 were calculated, in a supercell of 56 atoms whose images lie 11.2 Å apart. There, at one mean-value k-point, away from Γ, VASP relaxed 22 defect structures with PBEsol, and then, with r²SCAN+rVV10, the best at each charge that the defect held. A relaxation stops, often at its first step in the second functional, once it is predicted to gain under 4 meV more in the first or 8 meV in the second, and that gain is counted. One that runs out of steps may have up to 50 meV left. The size correction (after Kumagai and Oba) uses a static permittivity of 10.3 to 10.5 by axis. Of two sites it is on the one that is lowest at a charge of −2, by 0.14 eV in PBEsol. Its other charges were started only there, and on another site its levels may differ.", "At a charge of 0 or above, the vacancy's holes can bond the anions around it in many ways. So further starting structures brought those anions together, or moved one towards the empty site. The most promising new structures, if any, were also relaxed in r²SCAN+rVV10, and count where it finds them clearly lower. A still lower one isn't ruled out.", "Only the nearest neighbours are listed, so longer bonds may be left out.", "The remaining notes are on the crystal's structure and ground state.", "The gap in r²SCAN+rVV10 is typically 20 to 30% too narrow, by our tests.", "With spin–orbit coupling a gap in r²SCAN+rVV10 is usually too narrow, so it needn't be nearer the real one than the gap without."], "caution": "Some of these results are doubtful; see the notes after them.", "values": {"host_band_gap_eV": 1.77, "stable_charges": [0, -2], "further_charges_may_be_stable": true, "transition_levels": [{"charges": "0/-2", "above_valence_band_eV": 0.9, "below_conduction_band_eV": 0.87}]}, "structure": {"cell": {"a": 5.586, "c": 11.244}, "sites": [["Zn", "2a", 0, 0, 0], ["Zn", "2c", 0, 0.5, 0.25], ["Sn", "2b", 0, 0, 0.5], ["Se", "8g", 0.2277, 0.2586, 0.8634]], "relaxed_in": "r²SCAN+rVV10", "starting_structure": "a calculated one from the Alexandria database"}, "ground_state": {"method": "r²SCAN+rVV10", "program": "our DFT code", "energy_above_hull_meV_per_atom": 27, "magnetic_order": "none"}, "notes_on_the_results": {"notes": ["VASP then ran HSE06 on four of the defect's structures and on the perfect cell, with the atoms held. Those are the states that were stable in r²SCAN or might become so, and the hybrid hasn't tested any other charge. The valence-band top is the perfect cell's highest level, moved by r²SCAN's step from its k-point to the true top, and the gap of 1.8 eV is HSE06's by our DFT code. These values leave out spin–orbit coupling, which narrows the ground state's gap by 0.11 eV.", "As the Fermi level rises through the gap, the defect's charge goes from 0 to −2. (0/−2) lies 0.90 eV above the valence-band top and 0.87 eV below the conduction-band bottom. It takes more than one electron at once, but there the charge −1 lies 0.03 eV higher, so near that a negative U isn't shown. No positive state was found to be stable in the gap.", "Counting from the valence-band top, the study from r²SCAN+rVV10's energies, in the same gap, has (0/−1) unsettled at 0.58 eV; (−1/−2) at 0.93 eV. That study's energy at a charge of −1 isn't plain r²SCAN's, whose self-interaction tends to spread a carrier. The trapped hole's energy is taken from its orbital, as calculated in the same structure without that carrier.", "At a charge of −2, its 4 nearest Se (at first 2.46 Å away) move about 0.05 Å inwards. At a charge of 0, one Se atom nearby moves 1.0 Å towards the site, and then has 1 Se at 2.37 Å and 1 Sn at 2.62 Å, while one other Se atom moves 0.8 Å towards the site.", "With self-interaction taken out, the study in r²SCAN traps a hole 0.93 eV from the valence-band top, at a charge of −1. Methods can differ by half an eV or more on such a carrier, even on one structure.", "The study in r²SCAN has these doubts, which the hybrid hasn't tested. With the Fermi level at the valence-band top, Sn on Zn's site and a distant vacancy of Sn together cost 1.2 eV less, so there this vacancy may turn into such a pair.", "Another form of this crystal is 2 meV per atom lower, so this one may be unstable to a distortion that this supercell can't hold."]}, "run_times": {"this_property": ["Our DFT code, r²SCAN single point, 2 runs (7 atoms): 6 s (4×4×4 k-mesh) and 11 s (245 k-points) on 4 vCPUs (AMD EPYC).", "Our DFT code, r²SCAN single point with band energies, 3 runs (7 atoms): from 7 s (4×4×4 k-mesh, bands at 3 k-points) to 11 s (4×4×4 k-mesh, bands at 49 k-points) on 4 vCPUs (AMD EPYC), summing to 26 s.", "Our DFT code, HSE06 single point with band energies (7 atoms, 5×5×5 k-mesh, bands at 2 k-points): 86 s on 16 vCPUs (AMD EPYC).", "Our DFT code, r²SCAN DFPT Γ-point phonons, permittivity and Born charges with their ground state (7 atoms, 128 k-points, further k-points of its own for the field's response): 49 s on 16 vCPUs (AMD EPYC).", "pydefect, finite-size charge corrections, 27 runs: 2 to 5 s each on 4 vCPUs (AMD EPYC), summing to 76 s.", "Its runs, timed or not, include those on the perfect crystal, and the semilocal search for the defect's structures."]}}